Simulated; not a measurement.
{"formula": "Rb2HgTe2", "space_group": "Ibam", "property": "band gap", "method": {"name": "HSE06, without phonons or spin–orbit coupling, but for the values that name the coupling", "program": "dft", "known_error": "In our tests on 150 semiconductors to which it gave 1 to 4 eV, HSE06 missed the measured gap by 0.3 eV on average, and was up to about 1 eV too narrow in ionic ones."}, "notes": ["The change that spin–orbit coupling makes to the gap is from HSE06 made self-consistent with it.", "In our tests on 16 gaps under 4 eV, HSE06 with the coupling was 0.2 eV narrower than measured on average, and it can be 1 eV narrower in an ionic crystal.", "Coordinates of k are in the reciprocal axes of the conventional cell."], "structure": {"cell": {"a": 7.546, "b": 14.697, "c": 7.384}, "sites": [["Rb", "8j", 0.1886, 0.3602, 0], ["Hg", "4a", 0, 0, 0.25], ["Te", "8j", 0.2011, 0.1102, 0]], "relaxed_in": "r²SCAN+rVV10", "starting_structure": "a calculated one, made by putting other elements into a structure from the Materials Project or the Crystallography Open Database and relaxing it with the learned potential PET-OMat"}, "values": {"band_gap_eV": 2.06, "gap_type": "indirect", "valence_top_at": "Γ", "conduction_bottom_at": "zone-boundary point k = (0, 1, 0)", "least_direct_gap_eV": 2.19, "least_direct_gap_at": "Γ", "band_gap_with_spin_orbit_eV": 1.82, "least_direct_gap_with_spin_orbit_eV": 1.94}, "ground_state": {"method": "r²SCAN+rVV10", "program": "dft", "energy_above_hull_meV_per_atom": 0, "band_gap_eV": 1.53, "band_gap_with_spin_orbit_eV": 1.32, "magnetic_order": "none"}, "run_times": {"this_property": ["HSE06 single point with band energies (10 atoms, 3×3×3 k-mesh, bands at 5 k-points): 13 s on 16 vCPUs (AMD EPYC).", "HSE06 single point (10 atoms, 16 k-points): 7 s on 16 vCPUs (AMD EPYC).", "HSE06+SOC single point (10 atoms, 16 k-points): 40 s on 16 vCPUs (AMD EPYC).", "Together these used 16 vCPU-minutes."]}}